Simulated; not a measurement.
{"formula": "K2LiCrH6", "space_group": "P-3m1", "property": "relaxed structure and formation energy", "method": {"name": "r²SCAN", "program": "dft", "known_error": "On compounds other than oxides and halides in our tests, it missed measured formation enthalpies by 0.06 eV per atom and volumes by 1.6% on average. Its competing phases and elements may have used any of our builds. Put on one zero, their energies agreed within 0.13 meV per atom in nine of ten, but about one magnetic run in fifty ended in another state."}, "notes": ["A learned potential took the relaxation's first steps, and DFT finished it. No distortion of lower symmetry was looked for, except any that an order of spins or orbitals brings, so the crystal may be unstable against one.", "The hull is built from a list of measured and predicted phases of these elements, in the same method. Most of those were relaxed by a learned potential and then loosely by DFT, which in a few left the potential's cell as it was.", "In our tests the cohesive energies of 22 transition metals missed by 0.4 eV per atom on average, and a compound carries its elements' errors in proportion.", "The formation energy leaves out zero-point energy, which matters with so much hydrogen.", "The formation energy is relative to bcc K, bcc Li, antiferromagnetic bcc Cr and H₂ molecules.", "Our list of phases has no other structure of this formula, so none was compared.", "Its gap is called direct or indirect in the zone of the magnetic cell, which is twice as large as the crystal's primitive cell and folds its bands.", "r²SCAN can choose the wrong magnetic order, or give one to a crystal that really has none."], "caution": "Some of these results are doubtful; see the notes after them.", "values": {"formation_energy_eV_per_atom": -0.335, "energy_above_hull_meV_per_atom": 0, "cohesive_energy_eV_per_atom": 2.41, "band_gap_eV": 3.37, "gap_is_direct": false, "least_direct_gap_eV": 3.39, "density_g_per_cm3": 1.7, "volume_Å3_per_atom": 13.96, "magnetic_order": "antiferromagnetic", "kind_of_order_is_decided_in_this_method": true, "net_moment_μB_per_formula_unit": 0.0, "dimensions_of_bonding": 3, "is_polar": false, "nearest_neighbours_Å": {"Cr–H": 1.74, "Li–H": 1.97, "K–H": 2.87}, "neighbours": {"K": "12 H (6 at 2.87, 3 at 2.93 and 3 at 3.34 Å) [distorted KH₁₂ anticuboctahedron]", "Li": "6 H at 1.97 Å", "Cr": "6 H at 1.74 Å [CrH₆ octahedron, angles 87 to 93°]", "H": "1 Cr at 1.74 Å, 1 Li at 1.97 Å and 4 K (2 at 2.87, 1 at 2.93 and 1 at 3.34 Å)"}, "shortest_distances_of_other_pairs_Å": {"Li–Cr": 2.47, "K–Cr": 3.49, "K–Li": 3.55}, "lowest_mixture_of_other_formulas": [{"formula": "K3CrH6", "space_group": "Fm-3m", "share_of_atoms": 0.667, "formation_energy_eV_per_atom": -0.296, "structure_is_from": "Alexandria"}, {"formula": "Li3CrH6", "space_group": "R-3", "share_of_atoms": 0.333, "formation_energy_eV_per_atom": -0.331, "structure_is_from": "our own calculations"}], "energy_above_that_mixture_meV_per_atom": -27}, "structure": {"cell": {"a": 5.71, "c": 4.943}, "sites": [["K", "2d", "1/3", "2/3", 0.2673], ["Li", "1a", 0, 0, 0], ["Cr", "1b", 0, 0, 0.5], ["H", "6i", 0.1392, 0.8608, 0.7153]], "relaxed_in": "r²SCAN", "before_relaxation": {"source": "a calculated one, made by putting other elements into a structure from the Materials Project or the Crystallography Open Database and relaxing it with the learned potential PET-OMat", "space_group": "P-3m1", "cell": {"a": 5.777, "c": 5.017}, "sites": [["K", "2d", "1/3", "2/3", 0.2783], ["Li", "1a", 0, 0, 0], ["Cr", "1b", 0, 0, 0.5], ["H", "6i", 0.1373, 0.8627, 0.7146]]}}, "notes_on_the_results": {"notes": ["Through its 6 H, Li shares faces with 2 Cr. Through its 6 H, Cr shares faces with 2 Li. That count leaves out K.", "The relaxed crystal is itself among the listed phases, one built by analogy with a form of K₂LiMnH₆.", "Without a U, the gap in r²SCAN of a compound with moments on an open d shell can be several times too narrow."]}, "run_times": {"relaxation_and_ground_state": ["r²SCAN single point, 3 runs (spin-polarised): from 6 s (10 atoms, 80 k-points) to 44 s (20 atoms, 192 k-points) on 4 vCPUs, summing to 62 s.", "r²SCAN relaxation (10 atoms, 80 k-points, spin-polarised, 6 steps): 17 s on 4 vCPUs (Intel Xeon Platinum 8259CL).", "r²SCAN single point, 6 runs (light settings): from 5 s (10 atoms, 80 k-points) to 13 s (20 atoms, 40 k-points, spin-polarised) on 4 vCPUs (Intel Xeon), summing to 53 s.", "r²SCAN single point with band energies (20 atoms, 192 k-points, bands at 83 k-points, spin-polarised): 3 s on one H100 GPU.", "r²SCAN single point with band energies (20 atoms, 192 k-points, bands at 60 k-points, spin-polarised): 27 s on 4 vCPUs (Intel Xeon 6975P-C).", "Together these used 11 vCPU-minutes and 3 s of an H100."]}}